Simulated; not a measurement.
{"title": "Ni dissolved in Ru", "series": ["Guests in Ru, on the host's site", "Ni in elemental metals, on the host's site"], "method": "Plane-wave PAW DFT in our DFT code, in a neutral periodic cell of the ideal crystal, of fixed size, at 0 K, with no zero-point energy or spin–orbit coupling. The learned potential PET-OMat-S 1.0 proposed starting structures, and gives none of the values. r²SCAN relaxed them with quicker settings: a 3×3×2 k-mesh, a smearing of 0.2 eV, coarser grids, larger cores for a host's late metals, and plane waves that fade out around 390 eV. r²SCAN's energies are single points at those structures, on a 6×6×5 mesh (interpolated from a coarser one) with that cutoff at 510 eV and a search for lower electronic and magnetic states, and are extrapolated from a smearing of 0.1 eV to none. PBEsol, RPBE and optB86b-vdW gave single points on the coarse mesh, with spin only where r²SCAN has moments and with those structures stretched to each one's own lattice, and take r²SCAN's correction for the mesh.", "definitions": "A solution energy is that of putting one guest atom in the crystal, and is positive where that costs energy. The guest comes from face-centred cubic Ni, whose atoms' moments, in μB, are 0.7 in r²SCAN, 0.6 in PBEsol, 0.7 in RPBE and 0.6 in optB86b-vdW. A removed host atom joins the host. A relaxation volume is by how much the defect would swell the crystal at a fixed shape (which the bulk modulus also assumes), from the cell's pressure. The strain energy is roughly what that swelling would take off the solution energy, and hasn't been taken off. A route's highest saddle includes the making of any vacancy, and so is its activation energy in equilibrium, along its easiest direction. Routes and sites that aren't listed aren't compared, and may be lower.", "known_errors": "These solution energies haven't been checked against measurements. In metals, solutes' activation energies by vacancies were on average 6% off the measured ones, and their differences 74%. That misses our mark for the differences. In tests, a final mesh 1.6 times as dense moved 9 solution energies by 0.03 eV on average (0.9% of their size, and 0.06 eV at most). Cells of twice the size moved 15 solution energies by 0.05 eV on average (1.4% of their size, and 0.19 eV at most). VASP in our DFT code's place moved 9 solution energies by 0.01 eV on average (0.3% of their size, and 0.03 eV at most).", "host": {"name": "Ru", "structure": "hexagonal close-packed", "space_group": "P6_3/mmc (194)", "r²SCAN lattice constants, Å": [2.704, 2.704, 4.263], "r²SCAN bulk modulus, GPa": 338, "supercell": "96 sites, at least 10.82 Å from their images"}, "sites": {"on the Ru site": {"solution energy, eV": {"r²SCAN": 0.49, "PBEsol": 0.43, "RPBE": 0.38, "optB86b-vdW": 0.4}, "agreement": "r²SCAN, PBEsol, RPBE and optB86b-vdW put it from 0.38 to 0.49 eV, a spread of 22% of r²SCAN's value.", "in r²SCAN": {"guest's nearest atoms' distances, Å": {"Ru": [2.63, 2.63, 2.63, 2.63, 2.63, 2.63, 2.7, 2.7, 2.7, 2.7, 2.7, 2.7]}, "guest's Bader charge, e": 0.02, "guest's Bader volume, Å³": 10.8, "guest's moment, μB": 0.0, "relaxation volume, Å³": -2.4, "those distances in the perfect crystal, Å": {"Ru": [2.64, 2.64, 2.64, 2.64, 2.64, 2.64, 2.7, 2.7, 2.7, 2.7, 2.7, 2.7]}, "guest's distance from the site, Å": 0.0, "largest move of a host atom, Å": 0.02, "strain energy of the fixed cell, eV": 0.0, "atoms around the guest (x y z from it, Å)": "Ru 0.00 1.54 -2.13; Ru -1.34 -0.77 -2.13; Ru 1.34 -0.77 -2.13; Ru 1.34 -0.77 2.13; Ru 0.00 1.54 2.13; Ru -1.34 -0.77 2.13; Ru 1.35 2.34 0.00; Ru -1.35 2.33 0.00; Ru 2.70 0.00 0.00; Ru 1.35 -2.34 0.00; Ru -2.70 0.00 0.00; Ru -1.35 -2.34 0.00"}}}, "compared": {"each route's highest saddle over the guest on its lowest site, eV": {"by vacancies": {"r²SCAN": 4.72, "PBEsol": 5.0, "RPBE": 4.42, "optB86b-vdW": 4.81}}}, "run_times": ["r²SCAN relaxation of the perfect supercell, in our DFT code (96 atoms): 94 s on 16 vCPUs (AMD EPYC).", "r²SCAN single points at the full cutoff, on the fine mesh with a search for lower electronic states, and on the coarse mesh, in our DFT code, 2 runs (96 atoms): 1,674 to 2,141 s each on 16 vCPUs (AMD EPYC).", "single points in PBEsol, RPBE, optB86b-vdW, in our DFT code, 2 runs (96 atoms): 201 to 458 s each on 8 vCPUs (AMD EPYC).", "relaxations of a reference crystal or molecule in each functional, in our DFT code, 4 runs (1 to 2 atoms): 7 to 18 s each on 8 vCPUs (AMD EPYC).", "a search for single sites' forms with the learned potential PET-OMat-S 1.0, which only proposes structures (96 atoms): 32 s on 4 vCPUs (AMD EPYC).", "r²SCAN relaxations of one site, in our DFT code (96 atoms): 414 s on 8 vCPUs (AMD EPYC)."]}